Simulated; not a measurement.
{"formula": "AgCuS", "space_group": "Pnma", "property": "electric field gradients and quadrupole couplings", "method": {"name": "r²SCAN", "program": "dft", "known_error": "In our tests on 74 crystals, 83 quadrupole couplings of various elements lay typically 10% from the measured ones, and within 25% four times in five, though small ones can be far off."}, "notes": ["The gradients are for atoms at rest. Vzz is the tensor's principal value of largest size. A coupling is the size of eQVzz/h, for the isotope's tabulated quadrupole moment Q (Stone, IAEA, INDC(NDS)-0833, 2021).", "The remaining notes are on the crystal's structure and ground state.", "A measured crystal that otherwise matches it is reported with a distortion to a lower symmetry, which the calculated one lacks.", "r²SCAN puts Cu's and Ag's filled d levels too high, so such a compound's gap is typically 0.6 to 1.1 eV too narrow, and can close."], "structure": {"cell": {"a": 8.156, "b": 3.98, "c": 6.577}, "sites": [["Ag", "4c", 0.0127, 0.25, 0.1787], ["Cu", "4c", 0.24, 0.25, 0.8015], ["S", "4c", 0.2268, 0.25, 0.4519]], "relaxed_in": "r²SCAN", "starting_structure": "a measured one from the Crystallography Open Database"}, "values": {"sites": {"Ag": {"Vzz_1e21_V_per_m2": -12.4, "asymmetry": 0.13}, "Cu": {"Vzz_1e21_V_per_m2": 11.1, "asymmetry": 0.06, "Vzz_axis": "at 87° to its shortest bond (to S)", "isotope": "63Cu", "quadrupole_coupling_size_MHz": 59.1, "highest_NQR_line_MHz": 29.5}, "S": {"Vzz_1e21_V_per_m2": 3.98, "asymmetry": 0.64, "isotope": "33S", "quadrupole_coupling_size_MHz": 6.68, "highest_NQR_line_MHz": 3.56}}}, "ground_state": {"method": "r²SCAN", "program": "dft", "energy_above_hull_meV_per_atom": 17, "magnetic_order": "none"}, "notes_on_the_results": {"notes": ["Among the atoms of Cu, Vzz lies along 2 different directions.", "By Löwdin's projections, Cu's d orbitals hold 9.79 electrons, and dxy + dx²−y² − (dxz + dyz)/2 − dz² is +0.01, with z along the axis of Vzz. These counts move charge from anions to cations, so they compare only between sites with like neighbours, and to about 0.03 electron. A positive imbalance makes Vzz more positive, but uneven p orbitals, which aren't counted, often outweigh it.", "The remaining notes are on the crystal's structure and ground state.", "The crystal's relaxation began in space group Pmc2_1 with 12 atoms in the primitive cell, and ended within 0.03 Å of the higher symmetry of space group Pnma."]}, "run_times": {"this_property": ["r²SCAN single point with electric field gradients (12 atoms, 200 k-points): 31 s on 4 vCPUs (AMD EPYC).", "r²SCAN single point (12 atoms, 200 k-points): 44 s on 4 vCPUs (AMD EPYC).", "Together these used 5.0 vCPU-minutes."]}}